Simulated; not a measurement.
{"material": "Al₃Sc(111) on MoSi-ended Mo₃Si(001) (A15 structure)", "family": "metal films on ceramics with which they would react", "design": {"metal": "Al3Sc(111)", "substrate": "Mo3Si(001):MoSi"}, "interface": "Al₃Sc(111) on MoSi-ended Mo₃Si(001) (A15 structure)", "metal_structure": "L1₂", "model": "A clean film on a clean face, at 0 K. It is strained to a common cell with at least six of its atoms to a layer, and never to a smaller one or a multiple of that, even where the two lattices match, so it usually meets the face at many different sites. The work of adhesion is the work to part them, or twice the metal's surface energy if that is less. The contact angle follows from it by the Young–Dupré equation.", "method": "r²SCAN+rVV10 with PAW at 450 eV, in the DFT code. The learned potential PET-MAD searched for the face's reconstruction and the film's placing, and DFT relaxed the lowest that it found, with the ceramic's lower half held and the film's outer layers rigid. There is no dipole correction. Each material's crystal and surface energy, and an insulator's band edges, were calculated once beforehand, and aren't among this design's timed runs.", "check_against_measurements": {"summary": "This method failed its check. On 45 pairs that would react, changes in the work of adhesion were 1.3 J/m² from those of liquid drops, mostly read at second hand, where 0.45 was allowed and predicting none gives 0.94. Under half of the large changes had the right sign. The drops' works were divided by 0.78, for temperature. A real drop lies on the products of its reaction, while this film lies on the unreacted crystal. The angle was not scored, and the height and any barrier are unchecked.", "properties": {}}, "warnings": ["This face's ending names its highest atoms, or an ionic crystal's highest cation, which needn't make up its whole outer plane.", "The film is perfectly ordered, and none of its elements is let gather at a face. Its contact angle is only formal."], "work_of_adhesion_J_per_m2": 3.0, "work_to_part_J_per_m2": 3.07, "work_to_part_before_sides_relax_J_per_m2": 3.49, "work_to_part_by_PET_MAD_J_per_m2": 2.85, "given_back_as_sides_relax_J_per_m2": {"film": 0.25, "ceramic": 0.17}, "contact_angle_degrees": 0, "metal_surface_energy_J_per_m2": 1.5, "ceramic_surface_energy_mean_of_both_faces_J_per_m2": 3.13, "first_layer_above_highest_ceramic_atom_angstrom": 2.16, "first_layer_to_nearest_ceramic_atom": {"Al–Mo": {"least_angstrom": 2.68, "mean_angstrom": 2.83, "film_atoms": 15, "film_atoms_near_the_least": 13, "near_means_within_angstrom": 0.35}, "Al–Si": {"least_angstrom": 2.52, "mean_angstrom": 3.04, "film_atoms": 15, "film_atoms_near_the_least": 8, "near_means_within_angstrom": 0.35}, "Sc–Mo": {"least_angstrom": 2.83, "mean_angstrom": 2.93, "film_atoms": 5, "film_atoms_near_the_least": 5, "near_means_within_angstrom": 0.35}, "Sc–Si": {"least_angstrom": 3.07, "mean_angstrom": 3.58, "film_atoms": 5, "film_atoms_near_the_least": 3, "near_means_within_angstrom": 0.35}}, "in_the_top_angstrom_of_a_cell_of_the_bare_face": "1 Si and 2 Mo", "area_angstrom2": 142.5, "film_principal_strains": [0.0138, -0.0245], "angle_as_laid_between_film_shortest_in_plane_bond_and_face_shortest_repeat_degrees": 0.0, "k_mesh": [3, 2, 1], "crystals": ["Mo₃Si is indexed in Pm-3n, with a = 4.874 Å, as DFT relaxed it. It started from the Crystallography Open Database's entry 1539541, which PET-MAD relaxed first.", "Al₃Sc is indexed in Pm-3m, with a = 4.079 Å, as DFT relaxed it. It started from the Materials Project's entry mp-2121, which PET-MAD relaxed first."], "structure_relaxed_by_PET_MAD": {"cell_angstrom": [[-9.748, 0.0, 0.0], [-4.874, -14.622, 0.0], [0.0, 0.0, 28.758]], "elements": ["Mo", "Mo", "Mo", "Mo", "Mo", "Mo", "Mo", "Mo", "Mo", "Mo", "Mo", "Mo", "Si", "Si", "Si", "Si", "Si", "Si", "Mo", "Mo", "Mo", "Mo", "Mo", "Mo", "Mo", "Mo", "Mo", "Mo", "Mo", "Mo", "Mo", "Mo", "Mo", "Mo", "Mo", "Mo", "Si", "Si", "Si", "Si", "Si", "Si", "Mo", "Mo", "Mo", "Mo", "Mo", "Mo", "Mo", "Mo", "Mo", "Mo", "Mo", "Mo", "Mo", "Mo", "Mo", "Mo", "Mo", "Mo", "Si", "Si", "Si", "Si", "Si", "Si", "Mo", "Mo", "Mo", "Mo", "Mo", "Mo", "Mo", "Mo", "Mo", "Mo", "Mo", "Mo", "Mo", "Mo", "Mo", "Mo", "Mo", "Mo", "Si", "Si", "Si", "Si", "Si", "Si", "Mo", "Mo", "Mo", "Mo", "Mo", "Mo", "Al", "Al", "Al", "Al", "Al", "Al", "Al", "Al", "Al", "Al", "Al", "Al", "Al", "Al", "Al", "Sc", "Sc", "Sc", "Sc", "Sc", "Al", "Al", "Al", "Al", "Al", "Al", "Al", "Al", "Al", "Al", "Al", "Al", "Al", "Al", "Al", "Sc", "Sc", "Sc", "Sc", "Sc", "Al", "Al", "Al", "Al", "Al", "Al", "Al", "Al", "Al", "Al", "Al", "Al", "Al", "Al", "Al", "Sc", "Sc", "Sc", "Sc", "Sc", "Al", "Al", "Al", "Al", "Al", "Al", "Al", "Al", "Al", "Al", "Al", "Al", "Al", "Al", "Al", "Sc", "Sc", "Sc", "Sc", "Sc"], "positions_angstrom": [[-8.526, -9.764, 13.836], [-8.528, -4.882, 13.699], [-3.649, -9.72, 13.875], [-3.654, -4.873, 13.7], [-8.526, -14.612, 13.836], [-13.398, -14.654, 13.873], [-6.106, -9.693, 13.918], [-6.093, -4.853, 13.714], [-10.983, -9.77, 13.847], [-10.967, -4.903, 13.714], [-1.232, -0.058, 13.917], [-6.109, 0.013, 13.846], [-7.258, -12.185, 13.828], [-7.282, -7.235, 13.759], [-12.23, -12.186, 13.826], [-2.471, -7.256, 13.757], [-2.407, -2.517, 13.76], [-7.346, -2.496, 13.756], [-9.743, -12.188, 12.787], [-9.747, -7.342, 12.842], [-4.872, -12.187, 12.804], [-4.874, -7.292, 12.764], [-4.873, -2.408, 12.844], [-9.748, -2.457, 12.764], [-7.302, -13.41, 11.47], [-7.31, -8.533, 11.452], [-12.196, -13.407, 11.462], [-12.188, -8.534, 11.449], [-2.439, -3.655, 11.396], [-7.307, -3.652, 11.392], [-7.302, -10.964, 11.471], [-7.314, -6.097, 11.395], [-12.197, -10.966, 11.462], [-2.434, -6.1, 11.391], [-2.437, -1.218, 11.454], [-7.314, -1.217, 11.449], [-9.75, -9.749, 11.448], [-9.75, -4.888, 11.385], [-4.88, -9.746, 11.489], [-4.876, -4.86, 11.385], [-4.876, -0.0, 11.448], [-0.006, -0.002, 11.488], [-9.746, -12.187, 10.314], [-9.746, -7.33, 10.326], [-4.873, -12.186, 10.327], [-4.873, -7.326, 10.309], [-4.872, -2.421, 10.327], [-9.747, -2.425, 10.309], [-8.53, -9.748, 9.016], [-8.53, -4.874, 9.016], [-3.656, -9.748, 9.016], [-3.656, -4.874, 9.016], [-3.656, 0.0, 9.016], [-8.53, 0.0, 9.016], [-6.093, -9.748, 9.016], [-6.093, -4.874, 9.016], [-10.967, -9.748, 9.016], [-10.967, -4.874, 9.016], [-1.218, 0.0, 9.016], [-6.093, 0.0, 9.016], [-7.311, -12.185, 9.016], [-7.311, -7.311, 9.016], [-12.185, -12.185, 9.016], [-2.437, -7.311, 9.016], [-2.437, -2.437, 9.016], [-7.311, -2.437, 9.016], [-9.748, -12.185, 7.788], [-9.748, -7.311, 7.788], [-4.874, -12.185, 7.788], [-4.874, -7.311, 7.788], [-4.874, -2.437, 7.788], [-9.748, -2.437, 7.788], [-7.311, -13.409, 6.641], [-7.311, -8.535, 6.641], [-12.185, -13.409, 6.641], [-12.185, -8.535, 6.641], [-2.437, -3.661, 6.641], [-7.311, -3.661, 6.641], [-7.311, -10.961, 6.641], [-7.311, -6.087, 6.641], [-12.185, -10.961, 6.641], [-2.437, -6.087, 6.641], [-2.437, -1.213, 6.641], [-7.311, -1.213, 6.641], [-9.748, -9.749, 6.46], [-9.748, -4.874, 6.46], [-4.874, -9.749, 6.46], [-4.874, -4.874, 6.46], [-4.874, -0.0, 6.46], [-0.0, -0.0, 6.46], [-9.747, -12.186, 5.5], [-9.747, -7.312, 5.5], [-4.873, -12.186, 5.5], [-4.873, -7.312, 5.5], [-4.873, -2.438, 5.5], [-9.747, -2.438, 5.5], [-12.169, -8.042, 16.159], [-17.069, -4.79, 16.106], [-12.184, -1.669, 16.155], [-21.894, -13.597, 16.19], [-17.096, -10.764, 16.17], [-12.195, -4.964, 16.106], [-17.044, -1.711, 16.158], [-17.094, -13.612, 16.17], [-12.147, -10.778, 16.189], [-17.059, -8.084, 16.155], [-19.472, -6.382, 15.74], [-14.599, -3.376, 15.742], [-9.748, -0.359, 16.311], [-19.497, -12.192, 15.476], [-14.624, -9.396, 16.312], [-14.654, -6.552, 15.87], [-9.782, -3.21, 15.881], [-14.627, -0.428, 16.407], [-14.626, -12.188, 15.765], [-19.502, -9.326, 16.408], [-15.425, -7.806, 18.492], [-10.56, -4.855, 18.417], [-15.479, -2.002, 18.53], [-15.43, -13.592, 18.51], [-20.356, -10.763, 18.6], [-15.434, -4.9, 18.414], [-10.552, -1.947, 18.492], [-20.356, -13.612, 18.596], [-15.431, -10.783, 18.51], [-10.605, -7.752, 18.531], [-13.019, -6.33, 18.435], [-17.893, -3.427, 18.437], [-12.974, -0.46, 18.584], [-13.035, -12.191, 18.475], [-17.848, -9.298, 18.585], [-17.894, -6.393, 18.453], [-13.02, -3.365, 18.453], [-8.126, -0.487, 18.618], [-17.938, -12.19, 18.498], [-13.0, -9.27, 18.617], [-13.812, -4.878, 20.902], [-8.938, -1.953, 20.902], [-18.686, -13.651, 20.902], [-13.812, -10.726, 20.902], [-18.686, -7.802, 20.902], [-13.812, -7.802, 20.902], [-18.686, -4.878, 20.902], [-13.812, -1.953, 20.902], [-13.812, -13.651, 20.902], [-18.686, -10.726, 20.902], [-16.249, -6.34, 20.902], [-11.375, -3.415, 20.902], [-16.249, -0.491, 20.902], [-16.249, -12.189, 20.902], [-11.375, -9.264, 20.902], [-11.375, -6.34, 20.902], [-16.249, -3.415, 20.902], [-11.375, -0.491, 20.902], [-21.123, -12.189, 20.902], [-16.249, -9.264, 20.902], [-12.187, -7.802, 23.258], [-17.062, -4.878, 23.258], [-12.187, -1.953, 23.258], [-21.936, -13.651, 23.258], [-17.062, -10.726, 23.258], [-12.187, -4.878, 23.258], [-17.062, -1.953, 23.258], [-17.062, -13.651, 23.258], [-12.187, -10.726, 23.258], [-17.062, -7.802, 23.258], [-19.498, -6.34, 23.258], [-14.624, -3.415, 23.258], [-9.75, -0.491, 23.258], [-19.498, -12.189, 23.258], [-14.624, -9.264, 23.258], [-14.624, -6.34, 23.258], [-9.75, -3.415, 23.258], [-14.624, -0.491, 23.258], [-14.624, -12.189, 23.258], [-19.498, -9.264, 23.258]]}, "structure_relaxed_by_DFT": {"cell_angstrom": [[-9.748, 0.0, 0.0], [-4.874, -14.622, 0.0], [0.0, 0.0, 28.758]], "elements": ["Mo", "Mo", "Mo", "Mo", "Mo", "Mo", "Mo", "Mo", "Mo", "Mo", "Mo", "Mo", "Si", "Si", "Si", "Si", "Si", "Si", "Mo", "Mo", "Mo", "Mo", "Mo", "Mo", "Mo", "Mo", "Mo", "Mo", "Mo", "Mo", "Mo", "Mo", "Mo", "Mo", "Mo", "Mo", "Si", "Si", "Si", "Si", "Si", "Si", "Mo", "Mo", "Mo", "Mo", "Mo", "Mo", "Mo", "Mo", "Mo", "Mo", "Mo", "Mo", "Mo", "Mo", "Mo", "Mo", "Mo", "Mo", "Si", "Si", "Si", "Si", "Si", "Si", "Mo", "Mo", "Mo", "Mo", "Mo", "Mo", "Mo", "Mo", "Mo", "Mo", "Mo", "Mo", "Mo", "Mo", "Mo", "Mo", "Mo", "Mo", "Si", "Si", "Si", "Si", "Si", "Si", "Mo", "Mo", "Mo", "Mo", "Mo", "Mo", "Al", "Al", "Al", "Al", "Al", "Al", "Al", "Al", "Al", "Al", "Al", "Al", "Al", "Al", "Al", "Sc", "Sc", "Sc", "Sc", "Sc", "Al", "Al", "Al", "Al", "Al", "Al", "Al", "Al", "Al", "Al", "Al", "Al", "Al", "Al", "Al", "Sc", "Sc", "Sc", "Sc", "Sc", "Al", "Al", "Al", "Al", "Al", "Al", "Al", "Al", "Al", "Al", "Al", "Al", "Al", "Al", "Al", "Sc", "Sc", "Sc", "Sc", "Sc", "Al", "Al", "Al", "Al", "Al", "Al", "Al", "Al", "Al", "Al", "Al", "Al", "Al", "Al", "Al", "Sc", "Sc", "Sc", "Sc", "Sc"], "positions_angstrom": [[-8.538, -9.782, 13.823], [-8.533, -4.864, 13.688], [-3.668, -9.72, 13.849], [-3.659, -4.882, 13.688], [-8.538, -14.589, 13.822], [-13.417, -14.65, 13.849], [-6.1, -9.683, 13.902], [-6.101, -4.852, 13.709], [-10.982, -9.799, 13.842], [-10.975, -4.899, 13.707], [-1.227, -0.07, 13.902], [-6.109, 0.048, 13.843], [-7.244, -12.186, 13.818], [-7.282, -7.24, 13.734], [-12.246, -12.185, 13.822], [-2.48, -7.272, 13.735], [-2.406, -2.51, 13.733], [-7.354, -2.476, 13.733], [-9.744, -12.186, 12.785], [-9.751, -7.332, 12.857], [-4.873, -12.186, 12.794], [-4.877, -7.312, 12.761], [-4.876, -2.416, 12.857], [-9.75, -2.437, 12.759], [-7.302, -13.406, 11.454], [-7.307, -8.535, 11.432], [-12.192, -13.404, 11.446], [-12.19, -8.538, 11.428], [-2.437, -3.658, 11.387], [-7.307, -3.652, 11.387], [-7.304, -10.966, 11.454], [-7.314, -6.091, 11.388], [-12.195, -10.967, 11.446], [-2.437, -6.098, 11.386], [-2.435, -1.215, 11.432], [-7.319, -1.211, 11.427], [-9.752, -9.747, 11.434], [-9.752, -4.884, 11.371], [-4.883, -9.754, 11.456], [-4.878, -4.865, 11.372], [-4.878, -0.002, 11.434], [-0.009, 0.006, 11.456], [-9.748, -12.186, 10.328], [-9.749, -7.328, 10.347], [-4.875, -12.185, 10.327], [-4.876, -7.321, 10.314], [-4.874, -2.421, 10.347], [-9.75, -2.428, 10.313], [-8.53, -9.748, 9.016], [-8.53, -4.874, 9.016], [-3.656, -9.748, 9.016], [-3.656, -4.874, 9.016], [-3.656, 0.0, 9.016], [-8.53, 0.0, 9.016], [-6.093, -9.748, 9.016], [-6.093, -4.874, 9.016], [-10.967, -9.748, 9.016], [-10.967, -4.874, 9.016], [-1.218, 0.0, 9.016], [-6.093, 0.0, 9.016], [-7.311, -12.185, 9.016], [-7.311, -7.311, 9.016], [-12.185, -12.185, 9.016], [-2.437, -7.311, 9.016], [-2.437, -2.437, 9.016], [-7.311, -2.437, 9.016], [-9.748, -12.185, 7.788], [-9.748, -7.311, 7.788], [-4.874, -12.185, 7.788], [-4.874, -7.311, 7.788], [-4.874, -2.437, 7.788], [-9.748, -2.437, 7.788], [-7.311, -13.409, 6.641], [-7.311, -8.535, 6.641], [-12.185, -13.409, 6.641], [-12.185, -8.535, 6.641], [-2.437, -3.661, 6.641], [-7.311, -3.661, 6.641], [-7.311, -10.961, 6.641], [-7.311, -6.087, 6.641], [-12.185, -10.961, 6.641], [-2.437, -6.087, 6.641], [-2.437, -1.213, 6.641], [-7.311, -1.213, 6.641], [-9.748, -9.749, 6.46], [-9.748, -4.874, 6.46], [-4.874, -9.749, 6.46], [-4.874, -4.874, 6.46], [-4.874, -0.0, 6.46], [-0.0, -0.0, 6.46], [-9.747, -12.186, 5.5], [-9.747, -7.312, 5.5], [-4.873, -12.186, 5.5], [-4.873, -7.312, 5.5], [-4.873, -2.438, 5.5], [-9.747, -2.438, 5.5], [-12.171, -8.007, 16.147], [-17.063, -4.821, 16.11], [-12.188, -1.697, 16.134], [-21.901, -13.61, 16.152], [-17.093, -10.757, 16.135], [-12.187, -4.933, 16.108], [-17.046, -1.744, 16.147], [-17.092, -13.617, 16.134], [-12.153, -10.763, 16.151], [-17.061, -8.053, 16.134], [-19.464, -6.309, 15.801], [-14.591, -3.442, 15.802], [-9.751, -0.363, 16.263], [-19.485, -12.186, 15.525], [-14.626, -9.388, 16.263], [-14.643, -6.537, 15.881], [-9.771, -3.214, 15.881], [-14.63, -0.441, 16.345], [-14.627, -12.187, 15.773], [-19.503, -9.31, 16.345], [-15.422, -7.813, 18.467], [-10.562, -4.857, 18.383], [-15.465, -1.984, 18.517], [-15.436, -13.604, 18.47], [-20.34, -10.75, 18.562], [-15.437, -4.896, 18.385], [-10.548, -1.939, 18.465], [-20.341, -13.621, 18.561], [-15.436, -10.77, 18.47], [-10.59, -7.769, 18.517], [-13.011, -6.331, 18.427], [-17.886, -3.423, 18.425], [-12.972, -0.456, 18.537], [-13.031, -12.187, 18.461], [-17.847, -9.296, 18.537], [-17.89, -6.385, 18.404], [-13.015, -3.368, 18.402], [-8.12, -0.477, 18.548], [-17.933, -12.187, 18.436], [-12.993, -9.276, 18.548], [-13.811, -4.876, 20.857], [-8.937, -1.952, 20.857], [-18.685, -13.65, 20.857], [-13.811, -10.725, 20.857], [-18.685, -7.801, 20.857], [-13.811, -7.801, 20.857], [-18.685, -4.876, 20.857], [-13.811, -1.952, 20.857], [-13.811, -13.65, 20.857], [-18.685, -10.725, 20.857], [-16.248, -6.338, 20.857], [-11.374, -3.414, 20.857], [-16.248, -0.49, 20.857], [-16.248, -12.187, 20.857], [-11.374, -9.263, 20.857], [-11.374, -6.338, 20.857], [-16.248, -3.414, 20.857], [-11.374, -0.49, 20.857], [-21.122, -12.187, 20.857], [-16.248, -9.263, 20.857], [-12.186, -7.801, 23.212], [-17.06, -4.876, 23.212], [-12.186, -1.952, 23.212], [-21.935, -13.65, 23.212], [-17.06, -10.725, 23.212], [-12.186, -4.876, 23.212], [-17.06, -1.952, 23.212], [-17.06, -13.65, 23.212], [-12.186, -10.725, 23.212], [-17.06, -7.801, 23.212], [-19.498, -6.338, 23.212], [-14.623, -3.414, 23.212], [-9.749, -0.49, 23.212], [-19.498, -12.187, 23.212], [-14.623, -9.263, 23.212], [-14.623, -6.338, 23.212], [-9.749, -3.414, 23.212], [-14.623, -0.49, 23.212], [-14.623, -12.187, 23.212], [-19.498, -9.263, 23.212]]}, "work_of_adhesion_is_capped": "The calculated work to part is larger than the metal's own work of cohesion, so the work of adhesion is the latter. The work to part is the interface's, and a margin of under about 0.1 J/m² doesn't settle which would break first.", "notes_on_the_results": {"warnings": ["By PET-MAD's energies of known phases, these two would react, by 0.05 eV an atom. This is their contact before any new phase has grown."]}, "run_times": ["search of a film's placings with PET-MAD (176 atoms): 117 s on 16 vCPUs (Intel Xeon).", "r²SCAN+rVV10 relaxation of a slab, 5 runs (80 to 176 atoms): 75 to 452 s each on 16 vCPUs (AMD EPYC, Intel Xeon)."]}